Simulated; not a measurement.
{"formula": "Y2AlSb", "space_group": "Amm2", "property": "orbital make-up of the electronic states", "method": {"name": "r²SCAN+rVV10, with Löwdin's projections of the states", "program": "our DFT code", "known_error": "In our tests on 61 crystals, our DFT code and VASP agreed within 0.05 eV on a centre and 1 point on a share nine times in ten, but another choice of orbitals often changes a share by 10 to 60% of itself, and typically moves a centre by 0.1 eV, or by 0.3 for an early metal's d and 0.7 for a metal's p."}, "notes": ["Our DFT code projects the states on free atoms' orbitals, made orthogonal by Löwdin's method, and our own script averages over energy, so counts and shares are approximate.", "A shell's centre is the mean energy of the middle 80% of its filled states, over all its element's atoms, and its marks are the means around their 10% and 90% points. Its count includes its share of the bonds, so a formally empty shell has one too.", "Energies are from the Fermi level, and states are counted down to −17 eV. A shell may have gaps between its marks, so its centre is a mean and needn't be a level. Weight in a distant band can pull a mark far out, and the centre too.", "Densities of states are of both spins, and are converged to about 5%, except beside narrow peaks and in dips. Those at the Fermi level are averaged over about 0.1 eV, so beside a steep edge they take in its tail.", "The rest of the states lies in shells that aren't named, such as most elements' outer s, or in no orbital, as between the atoms. Most metals' empty p shells aren't projected on, so their neighbours' counts and shares take in part of that weight.", "The d shell of Y is wide enough to take in part of the neighbours' states, so its weight in the filled states and at the Fermi level can be too high.", "These states are calculated without spin–orbit coupling, which would split Sb 5p."], "values": {"filled_shells": {"Y 4d": {"electrons_per_atom": 2.2, "centre_eV": -1.9, "lower_mark_eV": -6.0, "upper_mark_eV": -0.3}, "Al 3p": {"electrons_per_atom": 2.3, "centre_eV": -2.3, "lower_mark_eV": -6.9, "upper_mark_eV": -0.6}, "Sb 5s": {"electrons_per_atom": 1.4, "centre_eV": -10.37, "lower_mark_eV": -10.9, "upper_mark_eV": -7.5}, "Sb 5p": {"electrons_per_atom": 3.6, "centre_eV": -3.52, "lower_mark_eV": -5.8, "upper_mark_eV": -2.0}}, "states_at_the_fermi_level_per_eV_per_atom": 0.52, "mean_states_per_eV_per_atom_in_ranges_from_the_fermi_level": {"−1.5 to 0 eV": 0.56, "−0.3 to 0 eV": 0.52, "0 to 0.3 eV": 0.56, "0 to 1.5 eV": 0.49}, "shares_at_the_fermi_level_percent": {"Y 4d": 76, "Al 3p": 13, "Sb 5p": 4, "the rest": 6}, "states_at_the_fermi_level_per_eV_per_atom_of_its_element": {"Y 4d": 0.79, "Al 3p": 0.28, "Sb 5s": 0.006, "Sb 5p": 0.086}}, "structure": {"cell": {"a": 4.132, "b": 4.422, "c": 11.187}, "sites": [["Y", "2a", 0, 0, 0], ["Y", "2b", 0.5, 0, 0.2805], ["Al", "2a", 0, 0, 0.7332], ["Sb", "2b", 0.5, 0, 0.5613]], "relaxed_in": "r²SCAN+rVV10", "starting_structure": "a calculated one from the Alexandria database"}, "ground_state": {"method": "r²SCAN+rVV10", "program": "our DFT code", "energy_above_hull_meV_per_atom": 95, "magnetic_order": "none"}, "notes_on_the_results": {"notes": ["Within 1.5 eV of the Fermi level the density of states, per eV and atom and averaged over about 0.1 eV, is highest (0.87) at −0.80 eV. It stays above half of that from −1.08 to +0.53 eV. Within 1.5 eV of the Fermi level it is lowest (0.36) at −1.20 eV."]}, "run_times": {"this_property": ["Our DFT code, r²SCAN+rVV10 single point with density of states (4 atoms, 9×9×9 k-mesh, 16×16×16 k-mesh for the density of states): 24 s on 16 vCPUs (AMD EPYC)."]}}